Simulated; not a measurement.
{"material": "amorphous SiO₂/largely crystalline HfO₂ with an oxide layer of 50% Ta and 50% Y, at 3.6×10¹⁴ cations/cm²", "family": "thinner and thicker dipole layers between amorphous silica and largely crystalline hafnia", "design": {"dopant": "Y", "codopant": "Ta", "share": 50, "cations": 4}, "added_cations_1e14_per_cm2": {"Ta": 1.81, "Y": 1.81}, "method": "Learned potentials made this structure. NEP89 quenched the two films, and PET-MAD relaxed them, and then, with every mass set to 25 u, melted the middle of the stack at 5000 K, held it at 3200 K for 4.5 ps, cooled it to 1400 K in 9 ps and then to 100 K, and relaxed it. r²SCAN at 500 eV (PAW, Γ point, dipole correction) then relaxed it for up to 12 steps, towards 0.12 eV/Å. Atoms tagged 0 stayed where the potentials put them, and those tagged 2 moved as one body. The undoped stacks' and crystalline oxides' values were calculated beforehand in the DFT code, with the same PAW files. A threshold shift is the vacuum step of a blank, which is the same stack with a layer of HfO₂, less this stack's. The blank's layer has as many cations as this one. What HSE06 adds to the blank is taken from a blank with eight. No cell was tested for whether bonds still join the silica to the hafnia.", "check_against_measurements": "At this dose the method failed its check. With La, Al and Y, mean shifts from the blank were 0.165 V off, where predicting no shift gives 0.166, though the three came out in the measured order. From the stack with no layer, which wasn't the check's zero, they were 0.05 V off. The measured values were interpolated or scaled from other doses, and the other elements and quantities are unchecked at this one. Measured with Ta alone, in other stacks: about +0.1 V from a cap of unknown dose (Sato et al., VLSI Symposium 2008). Measured with Y alone, in other stacks: −0.14 V for 0.1 nm of its oxide, and −0.22 V for 0.7 nm (Zheng et al., IEEE Transactions on Electron Devices, 2022).", "limits": "There is no silicon channel, gate metal or fixed charge, and the layer was put at the interface by hand. The potentials have no explicit long-range electrostatics. PET-MAD's energies favour large dipoles more than r²SCAN's do, so it probably exaggerates differences between layers. The slab's free faces can set its gap. The melt's height is fixed by an assumed volume for each oxide, which the added thickness mostly repeats.", "note": "This is one small glass. Its step scatters from glass to glass by 0.6 to 1.2 V, depending on the layer, so only the mean of many is a prediction. A state's shares are as the DFT code divides it among the atoms, and another division would give other shares.", "zero_of_the_shifts": "The blank only adds HfO₂ to HfO₂, which should shift nothing, yet its vacuum step lies 0.21 ± 0.05 V from that of the stack with no layer, for an unknown cause. So the zero of these shifts is unsure by about that much, and those from the blank were mostly more negative than the measured ones. This layer's mean shift is negative from the blank and positive from the stack with no layer, so the calculation doesn't show which way it moves a threshold.", "threshold_shift_of_all_cells_V": {"mean": -0.13, "standard_error": 0.082, "cells": 127, "mean_from_the_stack_with_no_layer": 0.084}, "r2SCAN": {"vacuum_step_hafnia_less_silica_eV": -1.772, "slab_gap_eV": 3.844, "highest_filled_state_shares": {"O": 0.95, "Si": 0.0, "Hf": 0.05, "Y": 0.0, "Ta": 0.0}, "lowest_empty_state_shares": {"O": 0.36, "Si": 0.03, "Hf": 0.02, "Y": 0.01, "Ta": 0.57}, "threshold_shift_V": -0.474, "largest_force_left_eV_per_angstrom": 0.171, "dopants": {"Ta": {"effective_coordination_number": 4.79, "oxygen_bond_angstrom": 1.953, "share_of_its_oxygens_on_Si": 0.7, "share_of_its_oxygens_on_Hf": 0.3}, "Y": {"effective_coordination_number": 4.99, "oxygen_bond_angstrom": 2.272, "share_of_its_oxygens_on_Si": 0.45, "share_of_its_oxygens_on_Hf": 0.73}}, "Si_O_Si_bridges": 38, "oxygens_on_one_Si": 20, "O_O_bonds": 0}, "structure_from_the_learned_potentials": {"cell_angstrom": [10.5, 10.5, 28.0], "elements": "O O O O Si Si O Si Si Si Si O O Si O O O O Si O O O Si O O O Si Si O Si Si Si Si O O O O Si O O O Si O Si O O O O Si O O O O O O Si Si O Si O O O O O Si O O O O Si O O Hf O O O O O O O O O O O O O O Hf O Hf O Hf O O Hf O O O O O Hf Hf O Hf O O O O O Hf O Hf Hf Hf O Hf O Hf O Hf O O O O O O Hf Hf Hf O Hf O O O Hf Hf Hf O O O O Hf Hf O O O Y O Ta O Y O Ta O O O", "tags": "111001101011111101001001001001000101011101111011100000110100111010100101112111121122211222112212121121212222222112221212121211122212112121121112111111111111", "positions_angstrom": [[1.431, 2.825, 10.02], [0.49, 8.312, 14.449], [2.153, 9.913, 16.301], [1.158, 9.436, 7.29], [10.282, 9.322, 8.097], [5.52, 4.696, 15.663], [5.232, 9.336, 15.412], [3.871, 9.848, 6.605], [1.463, 1.815, 13.968], [7.702, 5.45, 6.556], [3.89, 0.173, 9.509], [3.882, 6.647, 10.85], [1.605, 5.229, 11.167], [7.887, 0.484, 15.74], [6.314, 8.659, 12.558], [1.84, 4.45, 17.896], [6.388, 6.367, 6.357], [1.107, 8.675, 11.886], [8.786, 3.986, 8.949], [4.925, 8.612, 6.435], [10.216, 4.619, 9.352], [4.45, 1.598, 8.926], [5.206, 7.167, 7.118], [9.62, 10.343, 12.231], [5.641, 7.363, 8.683], [8.546, 9.056, 5.517], [2.954, 5.8, 11.88], [4.771, 2.083, 7.413], [7.656, 3.997, 5.822], [1.239, 4.416, 9.811], [1.164, 9.407, 5.679], [3.706, 4.853, 8.013], [9.131, 0.048, 5.92], [4.84, 4.918, 9.18], [3.899, 6.18, 7.077], [7.967, 3.562, 10.239], [9.299, 10.493, 7.549], [7.896, 3.625, 11.843], [7.23, 0.439, 11.611], [6.448, 6.226, 10.903], [9.624, 7.906, 7.636], [10.162, 9.122, 11.278], [2.346, 6.725, 13.146], [8.431, 0.874, 12.621], [4.948, 10.028, 10.585], [0.422, 7.996, 5.27], [2.487, 0.428, 10.288], [6.325, 3.152, 12.15], [5.224, 6.332, 9.911], [3.931, 3.467, 7.181], [6.352, 2.299, 7.281], [4.395, 0.877, 6.37], [0.125, 0.099, 5.213], [2.744, 9.601, 5.42], [7.868, 0.942, 14.177], [2.156, 1.812, 11.034], [9.46, 7.758, 6.0], [9.116, 7.896, 11.387], [7.792, 2.586, 6.627], [8.871, 6.288, 5.78], [8.253, 5.029, 12.509], [8.038, 7.047, 14.253], [7.817, 7.144, 16.976], [8.246, 1.367, 5.637], [5.875, 10.101, 11.946], [8.867, 2.793, 7.838], [3.608, 2.409, 11.47], [2.251, 5.004, 8.712], [7.91, 5.144, 8.162], [1.654, 8.237, 13.339], [3.472, 9.816, 8.192], [10.391, 9.471, 9.706], [0.067, 9.701, 15.929], [8.257, 9.392, 15.628], [1.457, 9.495, 22.784], [5.578, 5.689, 18.523], [5.678, 2.953, 18.54], [6.69, 0.896, 16.746], [8.126, 5.956, 19.24], [6.699, 5.997, 22.787], [3.124, 6.08, 19.204], [5.524, 6.23, 15.144], [1.771, 7.745, 20.967], [9.515, 9.5, 22.734], [9.511, 6.004, 22.742], [8.332, 2.622, 19.095], [0.387, 10.139, 17.984], [5.552, 0.747, 22.356], [4.302, 4.254, 20.774], [8.144, 6.001, 21.265], [2.937, 9.604, 19.168], [1.718, 6.556, 17.597], [4.302, 0.748, 20.769], [7.027, 4.249, 20.971], [4.66, 7.567, 18.688], [7.026, 0.749, 20.971], [6.926, 4.323, 16.324], [4.258, 6.007, 22.732], [0.259, 6.239, 18.984], [9.296, 4.506, 17.352], [5.556, 4.249, 22.359], [2.177, 0.61, 18.242], [7.026, 7.749, 20.974], [3.929, 4.191, 18.58], [1.775, 0.747, 20.967], [9.554, 0.749, 20.781], [9.513, 2.499, 22.736], [6.7, 9.499, 22.787], [1.772, 4.251, 20.962], [2.89, 9.497, 21.251], [4.258, 9.5, 22.724], [9.398, 0.87, 18.628], [6.729, 7.877, 15.486], [0.309, 0.747, 22.362], [9.553, 4.251, 20.782], [5.551, 7.748, 22.36], [3.937, 0.85, 17.017], [0.31, 4.248, 22.363], [0.524, 2.094, 18.691], [0.307, 7.746, 22.365], [1.306, 1.6, 12.367], [1.456, 5.994, 22.785], [8.501, 9.509, 19.096], [1.456, 2.501, 22.778], [4.128, 4.521, 16.547], [3.128, 2.337, 19.109], [0.061, 4.123, 18.801], [2.892, 5.999, 21.254], [8.142, 9.499, 21.263], [4.259, 2.5, 22.723], [7.238, 4.334, 18.292], [6.7, 2.498, 22.783], [5.629, 9.331, 18.507], [10.394, 7.773, 17.002], [8.144, 2.498, 21.262], [9.143, 7.593, 18.62], [2.891, 2.5, 21.249], [5.125, 3.541, 14.552], [1.156, 5.908, 15.783], [9.554, 7.746, 20.781], [2.897, 9.195, 13.825], [7.637, 7.003, 12.247], [5.428, 0.811, 18.293], [4.301, 7.747, 20.771], [0.573, 0.704, 14.69], [3.426, 7.537, 17.174], [9.464, 6.04, 15.685], [1.273, 3.333, 14.404], [3.646, 10.277, 15.184], [3.128, 1.517, 14.305], [2.68, 4.829, 14.787], [9.226, 0.94, 16.56], [4.764, 2.596, 12.927], [5.139, 0.669, 13.03], [8.855, 2.414, 12.36], [3.688, 4.63, 12.743]]}, "structure_after_r2SCAN": {"cell_angstrom": [10.5, 10.5, 28.0], "elements": "O O O O Si Si O Si Si Si Si O O Si O O O O Si O O O Si O O O Si Si O Si Si Si Si O O O O Si O O O Si O Si O O O O Si O O O O O O Si Si O Si O O O O O Si O O O O Si O O Hf O O O O O O O O O O O O O O Hf O Hf O Hf O O Hf O O O O O Hf Hf O Hf O O O O O Hf O Hf Hf Hf O Hf O Hf O Hf O O O O O O Hf Hf Hf O Hf O O O Hf Hf Hf O O O O Hf Hf O O O Y O Ta O Y O Ta O O O", "tags": "111001101011111101001001001001000101011101111011100000110100111010100101112111121122211222112212121121212222222112221212121211122212112121121112111111111111", "positions_angstrom": [[1.444, 2.788, 9.831], [0.626, 8.239, 14.394], [2.372, 10.129, 16.088], [1.158, 9.436, 7.29], [10.282, 9.322, 8.097], [5.794, 4.769, 15.491], [5.443, 9.369, 15.263], [3.871, 9.848, 6.605], [1.379, 1.833, 13.833], [7.702, 5.45, 6.556], [3.889, 0.174, 9.504], [3.945, 6.481, 10.883], [1.64, 5.084, 11.193], [8.145, 0.528, 15.738], [6.347, 8.686, 12.516], [2.186, 4.393, 17.602], [6.388, 6.367, 6.357], [1.124, 8.812, 11.869], [8.786, 3.986, 8.949], [4.925, 8.612, 6.435], [10.208, 4.63, 9.369], [4.45, 1.598, 8.926], [5.206, 7.167, 7.118], [9.547, 10.394, 12.128], [5.641, 7.363, 8.683], [8.546, 9.056, 5.517], [2.948, 5.73, 11.925], [4.771, 2.083, 7.413], [7.656, 3.997, 5.822], [1.238, 4.39, 9.783], [1.164, 9.407, 5.679], [3.706, 4.853, 8.013], [9.131, 0.048, 5.92], [4.886, 4.891, 9.131], [3.899, 6.18, 7.077], [7.968, 3.576, 10.24], [9.299, 10.493, 7.549], [7.859, 3.675, 11.837], [7.126, 0.55, 11.665], [6.52, 6.22, 10.846], [9.624, 7.906, 7.636], [10.171, 9.169, 11.25], [2.399, 6.814, 12.992], [8.398, 0.918, 12.608], [4.92, 10.044, 10.615], [0.422, 7.996, 5.27], [2.487, 0.423, 10.28], [6.268, 3.22, 12.069], [5.265, 6.287, 9.893], [3.931, 3.467, 7.181], [6.352, 2.299, 7.281], [4.395, 0.877, 6.37], [0.125, 0.099, 5.213], [2.744, 9.601, 5.42], [7.916, 0.92, 14.18], [2.158, 1.856, 10.918], [9.46, 7.758, 6.0], [9.165, 7.905, 11.332], [7.792, 2.586, 6.627], [8.871, 6.288, 5.78], [8.217, 5.067, 12.533], [8.299, 7.21, 14.135], [8.181, 7.14, 16.841], [8.246, 1.367, 5.637], [5.833, 10.127, 11.973], [8.867, 2.793, 7.838], [3.613, 2.458, 11.356], [2.251, 5.004, 8.712], [7.91, 5.144, 8.162], [1.769, 8.292, 13.252], [3.472, 9.816, 8.192], [10.409, 9.507, 9.688], [0.326, 9.713, 15.817], [8.542, 9.439, 15.641], [1.859, 9.523, 22.613], [5.957, 5.74, 18.372], [6.051, 2.992, 18.404], [7.043, 0.917, 16.841], [8.538, 5.944, 19.077], [7.102, 6.025, 22.616], [3.467, 6.068, 19.024], [5.872, 6.299, 14.99], [2.174, 7.773, 20.796], [9.917, 9.528, 22.564], [9.913, 6.032, 22.571], [8.779, 2.73, 18.922], [0.688, 10.128, 17.88], [5.954, 0.776, 22.185], [4.704, 4.283, 20.603], [8.546, 6.029, 21.094], [3.365, 9.756, 18.972], [2.066, 6.562, 17.39], [4.704, 0.776, 20.598], [7.43, 4.278, 20.8], [5.003, 7.6, 18.514], [7.429, 0.777, 20.8], [7.197, 4.338, 16.13], [4.66, 6.035, 22.561], [0.652, 6.197, 18.821], [9.645, 4.582, 17.111], [5.958, 4.277, 22.188], [2.46, 0.65, 17.991], [7.428, 7.777, 20.803], [4.32, 4.208, 18.45], [2.177, 0.776, 20.796], [9.956, 0.777, 20.61], [9.916, 2.527, 22.565], [7.103, 9.527, 22.616], [2.174, 4.279, 20.791], [3.292, 9.525, 21.08], [4.661, 9.528, 22.553], [9.714, 0.891, 18.469], [7.033, 7.936, 15.436], [0.711, 0.775, 22.191], [9.955, 4.279, 20.611], [5.954, 7.776, 22.189], [4.265, 0.927, 16.74], [0.712, 4.276, 22.192], [0.881, 2.105, 18.478], [0.709, 7.774, 22.194], [1.252, 1.782, 12.226], [1.858, 6.022, 22.614], [8.854, 9.511, 18.949], [1.859, 2.529, 22.607], [4.48, 4.628, 16.477], [3.561, 2.302, 18.901], [0.346, 4.133, 18.583], [3.294, 6.027, 21.083], [8.544, 9.527, 21.092], [4.661, 2.528, 22.552], [7.588, 4.387, 18.07], [7.103, 2.527, 22.612], [5.945, 9.336, 18.307], [10.788, 7.766, 16.883], [8.546, 2.527, 21.091], [9.522, 7.596, 18.459], [3.293, 2.528, 21.078], [5.287, 3.567, 14.481], [1.525, 5.897, 15.582], [9.956, 7.774, 20.61], [3.017, 9.261, 13.722], [7.671, 7.057, 12.197], [5.583, 0.838, 18.237], [4.703, 7.775, 20.6], [0.653, 0.534, 14.377], [3.714, 7.633, 17.057], [9.844, 6.142, 15.42], [0.962, 3.225, 14.485], [3.953, 10.39, 14.931], [3.083, 1.802, 14.19], [2.698, 4.239, 15.112], [9.555, 1.013, 16.417], [4.692, 2.729, 12.863], [5.035, 0.639, 13.124], [8.794, 2.467, 12.385], [3.598, 4.542, 12.887]]}, "run_times": ["melt and quench of 2 cells with the learned potential PET-MAD, 64 runs (156 atoms): 2,221 to 5,518 s each on 4 vCPUs (AMD EPYC, Intel Xeon).", "r²SCAN relaxation, 127 runs (156 atoms): 96 to 543 s each on 16 vCPUs (AMD EPYC, Intel Xeon).", "HSE06 single point, 4 runs (156 atoms): 345 to 803 s each on 16 vCPUs (AMD EPYC, Intel Xeon)."]}